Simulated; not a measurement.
{"step": "SiH3Cl* → SiH3* + Cl*", "covered_by": "Si*, 16 in the cell, or 13.7 a nm²", "face": "CoSi(100)", "about": "Part of a network of reactions for the thermal atomic layer deposition of CoSi on itself. The slab was cut from the crystal at rev-vdW-DF2's lattice (a = 4.419 Å), and is 7.5 Å thick, with its lowest 50% of atoms held and Co and Si outermost. In rev-vdW-DF2 it had the lowest surface energy, by only 1 to 3%, of 29 endings of 6 low-index faces that aren't polar, each in its smallest cell, at chemical potentials midway between those of the film's equilibria with its two neighbouring solids. In rev-vdW-DF2's tests of this slab with Cl, CO and an adatom, a finer k-mesh than the energies' moved an energy of adsorption by up to 0.008 eV (0.5%), a wider cell (where the site was the same) by 0.005 eV (0.3%), and more held layers by 0.01 eV (0.7%), where the percentages are of those energies' mean size. The clean slab has no moment in rev-vdW-DF2, but r²SCAN+rVV10 has a magnetic state that is 20 meV an atom lower, which isn't used.", "method": "Plane-wave PAW DFT in our DFT code. rev-vdW-DF2 made the structures and vibrations, from starts that learned potentials proposed, and r²SCAN+rVV10, optB88-vdW and RPBE are single points on those structures. optB88-vdW is close kin to rev-vdW-DF2, so their agreement shows little. RPBE has no dispersion, so it binds large fragments too weakly, to the slab and to each other. A star marks what is adsorbed. Energies are electronic, with no zero-point energy unless they say so. PET-MAD ran with D3 dispersion. The slab is Co48Si48, with its lowest 48 atoms held, in a cell of 1.17 nm² by 27.5 Å, with a dipole correction. Its k-mesh is 2×2 shifted for structures and 3×3 for energies, which are extrapolated from a Gaussian smearing of 0.2 eV. Each energy had a search for lower electronic states. rev-vdW-DF2's also tested for a magnet, and the other methods have spin only where it found one. In a bond or a structure the slab's atoms are marked (s) and the layer's (l), and z is from the slab's highest atom under the layer alone. Atoms count as bonded within 1.22 times the sum of their covalent radii plus 0.1 Å, and hollows of different stacking aren't told apart. Wavenumbers are with the slab held still, so by the reduced mass the stretch of a bond to one of its atoms is too low, by up to about half where that atom is much the lighter. The layer is held still too, so the stretch of a heavy atom's bond to one of its light atoms can be several times too low. The layer serves as the surface. Its atoms stay near their places in the lowest arrangement found in which all touch the slab, and none of the slab's moves by over about 1.8 Å. Each energy is taken against that layer alone. Whatever the equation names is added to the whole layer. Whether such a layer would form, or last at a process's temperature, isn't tested here. Each reactant and product is at its lowest found, in a cell of its own with the whole layer. But SiH3Cl* was sought by landing the free molecule, so a lower form may lie behind a barrier. A path may pass through such a form, and the values still count from the given one.", "the_layer_alone_in_rev-vdW-DF2": {"copies_by_their_bonds": {"Si to 1 Co and 1 Si": 6, "Si to 2 Co and 1 Si": 3, "Si to 1 Co": 2, "Si to 2 Co and 2 Si": 2, "Si to 1 Si": 2, "Si to 2 Co and 3 Si": 1}, "contacts_of_bonding_length_between_copies": {"Si–Si": 22}}, "search": "The learned potential PET-MAD began 18 scans and 40 guesses with the bonds half made, and refined the lowest. DFT tried 2 of its lowest paths, and a lower one may exist. Moves between sites are taken to be faster than the step.", "known_errors": ["Against 15 barriers of small molecules on Ru, Rh, Ir and NiAl, derived from measurements (three are those of functionals that match molecular beams, one of them RPBE), the mean absolute error was 0.41 eV (46% of the mean size) in rev-vdW-DF2, 0.50 (55%) in r²SCAN+rVV10, 0.35 (39%) in optB88-vdW and 0.16 (18%) in RPBE. On average rev-vdW-DF2 put the 7 from the gas 0.56 eV (77%) too low, the 5 splittings on the surface 0.29 eV (31%) too low and the 3 recombinations 0.28 eV (22%) too high. In rev-vdW-DF2, 29 differences between them of over 0.2 eV (0.87 on average) were 58% off, and 86% had the right sign. So rev-vdW-DF2 missed our pass mark (0.2 eV and 25%, with differences under 50% off and 85% right in sign). RPBE met it. Trends between faces are barely tested. No measured case had a halogen, a precursor or a large ligand, or was on Mo or a silicide.", "That check is of clean faces. Among spectators only two values were checked, water's binding among O on Ru and CO's barrier to burning among O on Rh (with 0.44 of a layer, against the measured 0.5), and the mean absolute error was 0.18 eV (20% of the mean size) in rev-vdW-DF2, 0.33 (37%) in r²SCAN+rVV10, 0.18 (21%) in optB88-vdW and 0.27 (30%) in RPBE. These are too few for a pass.", "A lower arrangement may exist. A fragment that is no step's reactant has seldom had such a start.", "Of 161 random states and tops on covered faces, a search twice as long from another seed found one lower by over 0.1 eV for 29 (18%), by 1.12 eV at most, and only a higher one for 25. It found one for 1 of the 2 that had none.", "In 14 random cases with no spin in the narrower cells, VASP's r²SCAN+rVV10 gave the saddles' heights over their two ends within 0.008 eV of this program's on average (1.0% of their mean size), and 0.04 eV at worst."], "outcome": "The top is a saddle that was converged on DFT's forces, with a negative curvature along its mode. DFT relaxations from its two sides gave the structures before and after it. Those could stop at 0.05 eV/Å, so either may be a shelf and no true minimum.", "top_above_the_reactants_eV": {"covered": {"rev-vdW-DF2": 0.61, "r²SCAN+rVV10": 0.73, "optB88-vdW": 0.67, "RPBE": 0.77, "range": "0.16 eV, 23% of their mean size (0.12 eV without RPBE)"}, "clean": {"rev-vdW-DF2": 0.4, "r²SCAN+rVV10": 0.44, "optB88-vdW": 0.38, "RPBE": 0.38}}, "top_above_the_free_molecule_eV": {"covered": {"rev-vdW-DF2": 0.25, "r²SCAN+rVV10": 0.38, "optB88-vdW": 0.23, "RPBE": 0.94, "range": "0.71 eV, 158% of their mean size (0.15 eV without RPBE)", "signs": "agree"}, "clean": {"rev-vdW-DF2": -1.17, "r²SCAN+rVV10": -1.34, "optB88-vdW": -1.11, "RPBE": -0.36}}, "top_above_the_products_eV": {"covered": {"rev-vdW-DF2": 1.72, "r²SCAN+rVV10": 1.87, "optB88-vdW": 1.8, "RPBE": 2.11, "range": "0.39 eV, 21% of their mean size (0.15 eV without RPBE)"}, "clean": {"rev-vdW-DF2": 0.45, "r²SCAN+rVV10": 0.59, "optB88-vdW": 0.34, "RPBE": 0.42}}, "reaction_energy_eV": {"covered": {"rev-vdW-DF2": -1.11, "r²SCAN+rVV10": -1.14, "optB88-vdW": -1.13, "RPBE": -1.34, "range": "0.23 eV, 19% of their mean size (0.03 eV without RPBE)", "signs": "agree"}, "clean": {"rev-vdW-DF2": -0.06, "r²SCAN+rVV10": -0.15, "optB88-vdW": 0.04, "RPBE": -0.04}}, "rise_of_the_top_from_the_clean_face_eV": {"rev-vdW-DF2": 1.42, "r²SCAN+rVV10": 1.72, "optB88-vdW": 1.34, "RPBE": 1.3, "range": "0.42 eV, 29% of their mean size (0.38 eV without RPBE)", "signs": "agree"}, "rates": {"about": "By transition-state theory, at kT/h over the highest in free energy of the top and the two sides, with no tunnelling, diffusion or count of equivalent paths. Where two fragments meet, a constant is per site, and is to be multiplied by both coverages. The adsorbate's atoms vibrate harmonically on a rigid slab, with imaginary modes and those under 50 cm⁻¹ raised to that, which understates the entropy of what is loosely bound. They leave out the layer's own vibrations and the entropy of its arrangements.", "°C": [200, 300, 400], "forward": {"rev-vdW-DF2_zero_point_change_to_the_top_eV": -0.02, "rev-vdW-DF2_prefactor_over_the_top_at_300_°C_per_s": "2.0e+11", "log10_rate_constant_per_s": {"rev-vdW-DF2": [5.0, 6.1, 6.9], "r²SCAN+rVV10": [3.7, 5.1, 6.0], "optB88-vdW": [4.4, 5.6, 6.5], "RPBE": [3.4, 4.8, 5.7], "range": [1.6, 1.3, 1.2], "range_without_RPBE": [1.3, 1.0, 0.9]}}, "backward": {"rev-vdW-DF2_zero_point_change_to_the_top_eV": 0.0, "rev-vdW-DF2_prefactor_over_the_top_at_300_°C_per_s": "8.4e+11", "log10_rate_constant_per_s": {"rev-vdW-DF2": [-6.4, -3.2, -1.0], "r²SCAN+rVV10": [-8.0, -4.5, -2.1], "optB88-vdW": [-7.2, -3.9, -1.5], "RPBE": [-10.5, -6.6, -3.9], "range": [4.1, 3.4, 2.9], "range_without_RPBE": [1.6, 1.3, 1.1]}}, "from_the_gas": {"about": "Of an ideal gas that is trapped at every collision, and then either leaves or takes this step, on 15 sites a nm².", "collisions_per_site_and_s_at_10_Pa": [9900.0, 9000.0, 8300.0], "log10_chance_per_collision": {"rev-vdW-DF2": [-6.6, -6.0, -5.5], "r²SCAN+rVV10": [-7.9, -7.1, -6.4], "optB88-vdW": [-6.4, -5.8, -5.4], "RPBE": [-13.9, -12.0, -10.7], "range": [7.5, 6.2, 5.3], "range_without_RPBE": [1.5, 1.3, 1.0]}}}, "in_rev-vdW-DF2": {"apart": {"SiH3Cl*": "no bond to the slab", "Cl*": "Cl to 1 Si", "SiH3*": "Si to 1 Si"}, "along_the_path": {"before": {"eV_against_the_top_on_the_structures_mesh": -0.55, "parting_Si1–Cl5_Å": 2.07, "bonded": "no bond to the slab"}, "top": {"eV_against_the_top_on_the_structures_mesh": 0.0, "parting_Si1–Cl5_Å": 2.34, "bonded": "Si to 1 Si; Cl to 1 Si"}, "after": {"eV_against_the_top_on_the_structures_mesh": -1.23, "parting_Si1–Cl5_Å": 3.82, "bonded": "Si to 1 Si; Cl to 1 Si"}}, "at_the_top": {"bonds_to_the_slab_Å": {"Si1–Si(l)": [2.61], "Cl5–Si(l)": [2.6]}, "own_bonds_Å": {"Si1–H2": 1.49, "Si1–H3": 1.5, "Si1–H4": 1.5, "Si1–Cl5": 2.34}, "bader_charge_e": -0.21, "bader_charges_e": {"Si1": 2.35, "H2": -0.64, "H3": -0.63, "H4": -0.63, "Cl5": -0.67}, "work_function_eV": {"the_layer_alone": 4.54, "with_it": 4.76}, "wavenumbers_cm-1": "136i 48 85 126 153 212 322 608 707 796 817 916 1984 2088 2169", "structure_Å": "Si1 0.00 0.00 4.07; H2 0.77 0.50 5.24; H3 -0.45 1.13 3.19; H4 -0.05 -1.49 4.01; Cl5 -2.21 -0.08 4.84; Si(l) 1.49 -0.50 1.98; Si(l) -2.87 -0.56 2.38"}}, "notes": ["SiH3Cl* is bound differently on the clean face (Si to 1 Co; H to 1 Co; Cl to 1 Co), so the two faces' values are of unlike states.", "SiH3Cl* is taken as it lands from the gas, with no full bond from its Si to the slab. A form with one may be much lower, and may be the one in which it lands on another face.", "In RPBE the reactant lies above the free molecule at this structure, so barriers and rates from that state mean little there."], "doubts": ["Some of these results are doubtful; see the notes after them."], "notes_on_the_results": {"doubts": ["On PET-MAD 18 of 40 starts of SiH3Cl* on the clean face broke up, so it may split as it lands. Its state is only the lowest that stayed whole."]}, "run_times": ["a search for a fragment's layers with the learned potential PET-MAD (120 atoms): 4,148 s on 16 vCPUs (AMD EPYC).", "anneals by molecular dynamics, and relaxations with a learned potential, and not DFT (112 atoms): 157 s on one shared H100.", "relaxations with a learned potential, and not DFT (112 atoms): 2 s on one shared H100.", "rev-vdW-DF2 relaxation of a slab in our DFT code, 5 runs (112 atoms): 84 to 173 s each on 16 vCPUs (AMD EPYC, Intel Xeon).", "rev-vdW-DF2 single point on a slab in our DFT code, with a search for lower electronic states, 4 runs (112 to 117 atoms): 28 to 774 s each on 16 vCPUs (AMD EPYC, Intel Xeon).", "a search for a fragment's poses with the learned potential PET-MAD (117 atoms): 401 s on 16 vCPUs (AMD EPYC).", "a search for a step's saddles with the learned potential PET-MAD (117 atoms): 2,235 s on 16 vCPUs (AMD EPYC).", "rev-vdW-DF2 search for a saddle and its ends in our DFT code, with the learned potential PET-MAD choosing the steps (117 atoms): 1,408 s on 16 vCPUs (Intel Xeon).", "r²SCAN+rVV10 single point on a slab in our DFT code, with a search for lower electronic states, 2 runs (112 to 117 atoms): 271 to 534 s each on 16 vCPUs (Intel Xeon).", "optB88-vdW single point on a slab in our DFT code, with a search for lower electronic states, 2 runs (112 to 117 atoms): 52 to 102 s each on 16 vCPUs (AMD EPYC, Intel Xeon).", "RPBE single point on a slab in our DFT code, with a search for lower electronic states, 2 runs (112 to 117 atoms): 97 to 121 s each on 16 vCPUs (AMD EPYC, Intel Xeon).", "rev-vdW-DF2 force constants of an adsorbate by finite differences in our DFT code (117 atoms): 1,104 s on 16 vCPUs (Intel Xeon)."]}